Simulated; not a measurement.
{"property": "migration barrier of a dopant or an impurity", "host": "SiC", "host_structure": "4H", "guest": "Zn", "defect": "interstitial Zn", "charge": 2, "unpaired_electrons": 0, "choice_of_charge": "A rough first look in r²SCAN tried the charges +2 and 0. This one was taken as the lowest of those over part of the gap. It needn't be the stable one at a given Fermi level.", "definition": "The highest point of the lowest path that was found on which the guest can travel without end in at least one direction, counted from the defect's lowest form (a form is a relaxed local minimum), at a fixed charge and spin. As for diffusion in equilibrium, the path needn't pass through that form, though a guest that starts there has to get out of it first. The guest may take a host atom's site while that atom stays beside it (within 3.3 Å for the lowest form, unless the path has a lower one, and about 4.7 Å on the way, or 0.3 Å more in the larger cell). It leaves out the energy to form the defect, and any trapping at others.", "method": "Plane-wave PAW DFT in our DFT code, on the host's r²SCAN lattice, with the supercell fixed and all atoms free. Forms were relaxed from many starts and joined by climbing-image elastic bands, in r²SCAN at 420 eV, in 96 sites with one mean-value k-point. The search then went on from its low forms and hops in 400 sites with one mean-value k-point. In all it took 83 relaxations and 50 bands in r²SCAN. r²SCAN's barrier is from single points on the deciding structures, at 520 eV with 2×2×2 k-points. HSE06's adds to each of those the change from r²SCAN to HSE06 in the 96-site cell, where both relaxed the forms and the bands. HSE06 had no search of its own. The barrier has no spin polarisation. Single points at 420 eV, with the searches' k-points, then tested the lowest form and the highest saddle against r²SCAN's triplet and, if that lay under 2.5 eV above, against a start with opposite spins. Warnings about magnetism can come from those. A charged cell has a uniform background, and no correction, which would nearly cancel in a barrier. There is no zero-point, thermal, spin–orbit or added dispersion term.", "known_errors": "Against measured barriers of interstitials, r²SCAN missed 13 in covalent semiconductors, mostly silicon, by 0.11 eV on average (at worst 0.75 too low); 5 of H, Li and He in TiO₂, SnO₂ and In₂O₃ by 0.42 eV on average (at worst 1.15 too low); and 10 loosely measured ones, most in nitrides, by 0.43 eV on average (at worst 1.15 too low). HSE06 did about as well. None was of a halogen or in HfO₂, ZrO₂ or Al₂O₃, and a measured barrier can include trapping or be along a harder direction. The search can miss a lower form or path. A second one, with other random starts and twice the effort, moved 3 of 97 barriers by over 0.1 eV. VASP, on the same structures, came within 0.02 eV of 18 r²SCAN barriers of closed-shell defects in hosts with a gap, on average, and 0.11 at worst.", "migration_barrier_eV": {"r2SCAN": 1.33, "HSE06": 1.35}, "r2SCAN_barrier_is_for_travel": "within the (0 0 1) plane", "directions": {"about": "These are r²SCAN's as relaxed, and those by extent count from form A. Directions and planes are in the conventional cell, and stand for their equivalents, which together may span more dimensions than one path does. All but the lowest had a lighter search, and so are upper bounds.", "r2SCAN_barriers_by_extent_of_travel_eV": {"within the (0 0 1) plane": 1.33, "in all three dimensions": 1.84}}, "path": {"about": "Structures and energies here are r²SCAN's as relaxed, before the final single points, and energies count from form A. A letter stands for all of a form's copies by symmetry, and a hop may be taken either way. Up to five of the lowest forms are listed, with those on the path. Other atoms than those named may lie well off their sites.", "forms": {"A": {"r2SCAN_energy_eV": 0.0, "is": "Zn between the sites. Nearest to the guest are 4 C at 1.95 Å and 6 Si at 2.35 Å."}, "B": {"r2SCAN_energy_eV": 0.19, "is": "Zn between the sites. Nearest to the guest are 3 C at 1.99 Å, 6 Si at 2.26 to 2.43 Å and at least 3 C at 2.48 Å."}, "C": {"r2SCAN_energy_eV": 1.17, "is": "Zn 0.3 Å from a site of Si, with a displaced Si atom 2.3 Å from it. Nearest to the guest are 2 C at 1.92 Å, 2 C at 2.25 Å and 1 Si at 2.34 Å."}, "D": {"r2SCAN_energy_eV": 1.29, "is": "Zn 0.3 Å from a site of Si, with a displaced Si atom 2.4 Å from it. Nearest to the guest are 2 C at 1.92 Å, 2 C at 2.25 to 2.27 Å and 1 Si at 2.35 Å."}, "E": {"r2SCAN_energy_eV": 1.53, "is": "Zn between the sites. Nearest to the guest are 4 Si at 2.12 to 2.14 Å and 6 C at 2.18 to 2.21 Å."}}, "hops": [{"hop": 1, "between": ["A", "A"], "largest_moves": "Zn by 3.1 Å", "r2SCAN_energies_along_it_eV": [0.0, 0.71, 1.14, 1.33, 1.32, 1.05, 0.56, 0.0], "is_the_highest": true}], "a_sequence_of_hops_that_repeats": [1], "at_the_highest_saddle": "Nearest to the guest are 2 C at 1.83 to 2.00 Å, 2 Si at 2.13 to 2.28 Å and 1 C at 2.26 Å."}, "r2SCAN_as_relaxed_by_sites_in_the_supercell_eV": {"96": 1.3, "400": 1.33, "96, for the larger cell's form and saddle": 1.29}, "structures": {"about": "The cells are the host's r²SCAN ones. The atoms are those within 4.5 Å of the guest, in Å from it, as r²SCAN relaxed them. The saddle needn't lie beside the lowest form.", "space_group": "P6_3mc (186)", "conventional_cell_ang": [[3.078, 0.0, 0.0], [-1.539, 2.665, 0.0], [0.0, 0.0, 10.077]], "supercell_ang": [[15.388, 0.0, 0.0], [-7.694, 13.326, 0.0], [0.0, 0.0, 20.153]], "lowest_form": ["Zn 0.00 0.00 0.00", "C -1.59 0.92 0.65", "C 1.59 0.92 0.65", "C 0.00 -1.84 0.65", "C 0.00 0.00 -1.95", "Si -1.66 -0.96 1.36", "Si -1.65 0.96 -1.37", "Si 0.00 -1.91 -1.37", "Si 0.00 1.91 1.36", "Si 1.66 -0.96 1.36", "Si 1.66 0.96 -1.37", "C -3.11 -1.80 0.63", "C -3.11 -0.01 -1.90", "C -1.56 -2.69 -1.90", "C 0.00 3.60 0.63", "C 3.11 -1.80 0.63", "C -1.55 2.70 -1.90", "C 1.57 -2.69 -1.90", "C 3.12 -0.01 -1.90", "C 1.55 2.70 -1.90", "C -1.55 -0.89 3.20", "C 0.00 1.79 3.20", "C 1.55 -0.89 3.20", "Si -3.09 -1.79 -1.27", "Si 0.00 3.57 -1.27", "Si 3.09 -1.79 -1.27", "Si 3.12 1.80 1.28", "Si -3.12 1.80 1.28", "Si 0.00 -3.61 1.28", "Si 0.00 0.00 -3.84", "Si -1.55 0.90 3.81", "Si 1.55 0.90 3.81", "Si 0.00 -1.79 3.81"], "highest_saddle": ["Zn 0.00 0.00 0.00", "C 0.64 0.64 1.59", "C 0.67 -1.20 -1.45", "Si 0.77 0.72 -1.85", "C -0.89 1.52 -1.41", "Si -0.94 -0.26 2.06", "Si -0.94 -2.12 -0.74", "C -0.88 -2.01 1.19", "Si -2.46 0.62 -0.71", "C -2.41 0.63 1.21", "Si 2.21 -0.26 1.90", "C -2.43 -1.16 -1.35", "Si 2.23 -2.05 -0.71", "Si 0.66 2.43 1.89", "C 2.30 1.58 -1.46", "C 2.19 -2.02 1.18", "Si -0.86 3.30 -0.70", "Si 0.66 -2.92 1.83", "C -0.88 3.28 1.19", "Si 0.66 -1.28 -3.33", "Si -1.01 1.58 -3.32", "Si 3.75 0.62 -0.71", "Si -2.42 2.41 1.83", "C 0.68 0.65 -3.77", "C 3.72 0.63 1.18", "C -0.92 -0.28 3.87", "Si 2.20 3.31 -0.71", "C 2.19 3.28 1.18", "C 3.74 -1.14 -1.35", "C -0.88 -3.85 -1.34", "Si -2.43 -2.93 1.82", "Si -2.44 -1.16 -3.25", "Si -3.97 -0.26 1.83", "C 2.23 -0.27 3.78", "Si 2.39 1.63 -3.35", "C 0.66 4.18 -1.34", "C -3.96 1.52 -1.33", "Si 0.67 0.64 4.37", "C -0.90 -2.06 -3.89"]}, "warnings_in_any_run_including_those_set_aside": {"cutoff_below_recommended": "The cutoff of 420 eV is below the recommended 500 eV.", "lost_moment": "An atom or the cell lost its initial magnetic moment."}, "run_times": ["a first look at one charge, with several r²SCAN relaxations side by side, in our DFT code (97 atoms): 75 s on 16 vCPUs (AMD EPYC).", "a stretch of the search, which is many r²SCAN relaxations and elastic bands, in our DFT code, 2 runs (97 to 401 atoms): 2,380 to 3,164 s each on 16 vCPUs (AMD EPYC).", "r²SCAN single point, in our DFT code, 2 runs (97 atoms): 14 to 17 s each on 16 vCPUs (AMD EPYC).", "r²SCAN single point, at the higher cutoff and on the finer mesh, in our DFT code, 3 runs (401 atoms): 282 to 318 s each on 16 vCPUs (AMD EPYC).", "relaxations in r²SCAN and then in HSE06, in our DFT code, 2 runs (97 atoms): 27 to 49 s each on 16 vCPUs (AMD EPYC).", "elastic bands in r²SCAN and then in HSE06, with their ends' relaxations, in our DFT code (97 atoms): 322 s on 16 vCPUs (AMD EPYC).", "HSE06 single point, in our DFT code (97 atoms): 37 s on 16 vCPUs (AMD EPYC).", "r²SCAN single points that test a closed shell against spin-polarised states, in our DFT code, 3 runs (97 to 401 atoms): 35 to 350 s each on 16 vCPUs (AMD EPYC)."]}